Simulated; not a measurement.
{"series": "Responses to fields and strains: HfO2 with n Y on cation sites and n V on cation sites, in a cell of 32 formula units, stress-free", "what_changes": "the number n", "about": "These values are gathered from the members' own records, and the series may have further members that aren't given here. A pair of members is compared in the methods that have both. The methods disagree on it if two put it in opposite orders, each by more than any stated margin, and it's otherwise too close to tell if one is within that margin. Signs are counted likewise. A percentage is null where the mean size is within the margin. Agreement between methods doesn't show that they're right.", "quantities": [{"quantity": "the polar phase's mean static permittivity", "methods_and_checks": ["DFT, for one domain at 0 K, from structures that the learned potential PET-MAD proposed. Each functional has its own relaxations. Against measurements, the static permittivity of stress-free cells in r²SCAN+rVV10 had errors of −31 to +145% (8 values) in HfO2 and its alloys and −11 to +27% (6 values) in ZrO2 and its alloys."], "members": [{"member": "n = 0 (Hf32O64)", "r²SCAN+rVV10": 20.9, "r²SCAN": 21.6, "PBEsol": 22.3, "LDA": 21.1, "HSE06": 20.8}, {"member": "n = 1 (Hf30YVO64)", "r²SCAN+rVV10": 23.8, "r²SCAN": 24.2, "PBEsol": 25.7, "LDA": 25.6, "HSE06": 23.3}, {"member": "n = 2 (Hf28Y2V2O64)", "r²SCAN": 28.8, "PBEsol": 27.2, "LDA": 26.9, "HSE06": 28.1}, {"member": "n = 3 (Hf26Y3V3O64)", "note": "In r²SCAN and HSE06 the polar cell lies 28 to 32% of the way from the pure phase to the tetragonal phase, so its piezoelectric constants can be far from an undistorted one's. In r²SCAN+rVV10, r²SCAN and PBEsol the polar cell would deform if it were wholly free, so its permittivity is only that of a held cell. The polar phase's ions don't respond linearly to fields of ±1 MV/cm in r²SCAN+rVV10, so its linear values may hold only for much smaller ones.", "r²SCAN": 31.7, "PBEsol": 116.1, "LDA": 32.5, "HSE06": 28.8}]}, {"quantity": "the polar phase's e33, in C/m²", "methods_and_checks": ["DFT, for one domain at 0 K, from structures that the learned potential PET-MAD proposed. Each functional has its own relaxations. Signs are for an axis along the polarisation, as counted from the fluorite structure. This quantity wasn't checked against measurements in HfO2 or ZrO2."], "members": [{"member": "n = 0 (Hf32O64)", "r²SCAN+rVV10": -1.4, "r²SCAN": -1.27, "PBEsol": -1.34, "LDA": -1.47, "HSE06": -1.3}, {"member": "n = 1 (Hf30YVO64)", "r²SCAN+rVV10": -1.64, "r²SCAN": -1.53, "PBEsol": -1.57, "LDA": -2.36, "HSE06": -1.52}, {"member": "n = 2 (Hf28Y2V2O64)", "r²SCAN+rVV10": -1.22, "r²SCAN": -1.93, "PBEsol": -1.23, "LDA": -2.19, "HSE06": -1.82}, {"member": "n = 3 (Hf26Y3V3O64)", "note": "No value in r²SCAN+rVV10. It's unstable against some strain, so nothing that rests on its stiffness is given. In r²SCAN and HSE06 the polar cell lies 28 to 32% of the way from the pure phase to the tetragonal phase, so its piezoelectric constants can be far from an undistorted one's. In r²SCAN+rVV10, r²SCAN and PBEsol the polar cell would deform if it were wholly free. The polar phase's ions don't respond linearly to fields of ±1 MV/cm in r²SCAN+rVV10, so its linear values may hold only for much smaller ones.", "LDA": -1.6, "HSE06": -1.84}], "agreement": {"margin": 0.015, "all methods": {"on_each_member's_sign": {"agree": 4, "disagree": 0}, "on_each_pair's_order": {"agree": 2, "disagree": 4}}, "HSE06 against LDA": {"on_each_member's_sign": {"agree": 4, "disagree": 0}, "on_each_pair's_order": {"agree": 3, "disagree": 3}, "mean_difference": 0.285, "mean_absolute_difference_as_percent_of_the_mean_size": 21.3, "mean_absolute_difference_in_changes_between_members_as_percent_of_their_mean_size": 105.5}, "r²SCAN+rVV10 against LDA": {"on_each_member's_sign": {"agree": 3, "disagree": 0}, "on_each_pair's_order": {"agree": 2, "disagree": 1}, "mean_difference": 0.587, "mean_absolute_difference_as_percent_of_the_mean_size": 29.2, "mean_absolute_difference_in_changes_between_members_as_percent_of_their_mean_size": 101.1}, "r²SCAN against LDA": {"on_each_member's_sign": {"agree": 3, "disagree": 0}, "on_each_pair's_order": {"agree": 2, "disagree": 1}, "mean_difference": 0.43, "mean_absolute_difference_as_percent_of_the_mean_size": 21.4, "mean_absolute_difference_in_changes_between_members_as_percent_of_their_mean_size": 70.8}, "PBEsol against LDA": {"on_each_member's_sign": {"agree": 3, "disagree": 0}, "on_each_pair's_order": {"agree": 2, "disagree": 1}, "mean_difference": 0.627, "mean_absolute_difference_as_percent_of_the_mean_size": 31.2, "mean_absolute_difference_in_changes_between_members_as_percent_of_their_mean_size": 93.3}}}, {"quantity": "the polar phase's d33 with its plane clamped, in pm/V", "methods_and_checks": ["DFT, for one domain at 0 K, from structures that the learned potential PET-MAD proposed. Each functional has its own relaxations. Signs are for an axis along the polarisation, as counted from the fluorite structure. This quantity wasn't checked against measurements in HfO2 or ZrO2."], "members": [{"member": "n = 0 (Hf32O64)", "r²SCAN+rVV10": -3.42, "r²SCAN": -3.1, "PBEsol": -3.42, "LDA": -3.64, "HSE06": -3.11}, {"member": "n = 1 (Hf30YVO64)", "r²SCAN+rVV10": -4.22, "r²SCAN": -3.95, "PBEsol": -4.22, "LDA": -7.28, "HSE06": -3.91}, {"member": "n = 2 (Hf28Y2V2O64)", "r²SCAN+rVV10": -3.36, "r²SCAN": -5.37, "PBEsol": -3.46, "LDA": -7.33, "HSE06": -4.98}, {"member": "n = 3 (Hf26Y3V3O64)", "note": "No value in r²SCAN+rVV10. It's unstable against some strain, so nothing that rests on its stiffness is given. In r²SCAN and HSE06 the polar cell lies 28 to 32% of the way from the pure phase to the tetragonal phase, so its piezoelectric constants can be far from an undistorted one's. In r²SCAN+rVV10, r²SCAN and PBEsol the polar cell would deform if it were wholly free. The polar phase's softest strain has a modulus of 40 GPa in LDA and 5 GPa in HSE06, so the constants d that involve it are uncertain. The polar phase's ions don't respond linearly to fields of ±1 MV/cm in r²SCAN+rVV10, so its linear values may hold only for much smaller ones.", "LDA": -4.35, "HSE06": -14.33}], "agreement": {"margin": 0.05, "all methods": {"on_each_member's_sign": {"agree": 4, "disagree": 0}, "on_each_pair's_order": {"agree": 2, "disagree": 4}}, "HSE06 against LDA": {"on_each_member's_sign": {"agree": 4, "disagree": 0}, "on_each_pair's_order": {"agree": 3, "disagree": 2, "too_close_to_tell": 1}, "mean_difference": -0.933, "mean_absolute_difference_as_percent_of_the_mean_size": 71.8, "mean_absolute_difference_in_changes_between_members_as_percent_of_their_mean_size": 299.1}, "r²SCAN+rVV10 against LDA": {"on_each_member's_sign": {"agree": 3, "disagree": 0}, "on_each_pair's_order": {"agree": 1, "disagree": 1, "too_close_to_tell": 1}, "mean_difference": 2.42, "mean_absolute_difference_as_percent_of_the_mean_size": 39.7, "mean_absolute_difference_in_changes_between_members_as_percent_of_their_mean_size": 101.6}, "r²SCAN against LDA": {"on_each_member's_sign": {"agree": 3, "disagree": 0}, "on_each_pair's_order": {"agree": 2, "disagree": 0, "too_close_to_tell": 1}, "mean_difference": 1.94, "mean_absolute_difference_as_percent_of_the_mean_size": 31.9, "mean_absolute_difference_in_changes_between_members_as_percent_of_their_mean_size": 75.6}, "PBEsol against LDA": {"on_each_member's_sign": {"agree": 3, "disagree": 0}, "on_each_pair's_order": {"agree": 1, "disagree": 0, "too_close_to_tell": 2}, "mean_difference": 2.38, "mean_absolute_difference_as_percent_of_the_mean_size": 39.2, "mean_absolute_difference_in_changes_between_members_as_percent_of_their_mean_size": 98.9}}}, {"quantity": "the tetragonal phase's mean static permittivity", "methods_and_checks": ["DFT, for one domain at 0 K, from structures that the learned potential PET-MAD proposed. Each functional has its own relaxations. Against measurements, the static permittivity of stress-free cells in r²SCAN+rVV10 had errors of −31 to +145% (8 values) in HfO2 and its alloys and −11 to +27% (6 values) in ZrO2 and its alloys."], "members": [{"member": "n = 0 (Hf32O64)", "r²SCAN+rVV10": 79.6, "r²SCAN": 122.1, "PBEsol": 85.4, "LDA": 56.2, "HSE06": 81.3}, {"member": "n = 1 (Hf30YVO64)", "note": "In every method the tetragonal cell has distorted with the cell's own period, and only 33 to 67% of the Hf and Zr that could have eight bonds keep them. That can halve its permittivity. In r²SCAN+rVV10 the tetragonal cell would deform if it were wholly free, so its permittivity is only that of a held cell. The other methods weren't tested for that. The tetragonal phase's ions don't respond linearly to fields of ±1 MV/cm in r²SCAN+rVV10, so its linear values may hold only for much smaller ones.", "PBEsol": 34.7, "LDA": 41.4, "HSE06": 31.4}, {"member": "n = 2 (Hf28Y2V2O64)", "note": "In every method the tetragonal cell has distorted with the cell's own period, and only 54 to 61% of the Hf and Zr that could have eight bonds keep them. That can halve its permittivity. The tetragonal phase's ions don't respond linearly to fields of ±1 MV/cm in r²SCAN+rVV10, so its linear values may hold only for much smaller ones.", "r²SCAN+rVV10": 39.6, "r²SCAN": 37.9, "PBEsol": 41.4, "LDA": 37.1, "HSE06": 36.2}, {"member": "n = 3 (Hf26Y3V3O64)", "note": "In r²SCAN+rVV10, r²SCAN, PBEsol and HSE06 the tetragonal cell has distorted with the cell's own period, and only 58 to 77% of the Hf and Zr that could have eight bonds keep them. That can halve its permittivity. In r²SCAN+rVV10 the tetragonal cell would deform if it were wholly free, so its permittivity is only that of a held cell. The other methods weren't tested for that.", "PBEsol": 38.7, "LDA": 36.1, "HSE06": 34.3}]}, {"quantity": "the monoclinic phase's mean static permittivity", "methods_and_checks": ["DFT, for one domain at 0 K, from structures that the learned potential PET-MAD proposed. Each functional has its own relaxations. Against measurements, the static permittivity of stress-free cells in r²SCAN+rVV10 had errors of −31 to +145% (8 values) in HfO2 and its alloys and −11 to +27% (6 values) in ZrO2 and its alloys."], "members": [{"member": "n = 0 (Hf32O64)", "r²SCAN+rVV10": 17.3, "r²SCAN": 17.6, "PBEsol": 18.2, "LDA": 17.5, "HSE06": 17.0}, {"member": "n = 1 (Hf30YVO64)", "r²SCAN+rVV10": 19.0, "r²SCAN": 19.3, "PBEsol": 19.9, "LDA": 18.8, "HSE06": 18.5}, {"member": "n = 2 (Hf28Y2V2O64)", "r²SCAN+rVV10": 19.8, "r²SCAN": 20.1, "PBEsol": 21.2, "LDA": 23.7, "HSE06": 19.4}, {"member": "n = 3 (Hf26Y3V3O64)", "r²SCAN+rVV10": 21.5, "r²SCAN": 21.7, "PBEsol": 22.7, "LDA": 22.6, "HSE06": 20.9}], "agreement": {"margin": 0.2, "all methods": {"on_each_member's_sign": {"agree": 4, "disagree": 0}, "on_each_pair's_order": {"agree": 5, "disagree": 1}}, "r²SCAN against r²SCAN+rVV10": {"on_each_member's_sign": {"agree": 4, "disagree": 0}, "on_each_pair's_order": {"agree": 6, "disagree": 0}, "mean_difference": 0.275, "mean_absolute_difference_as_percent_of_the_mean_size": 1.4, "mean_absolute_difference_in_changes_between_members_as_percent_of_their_mean_size": 2.2}, "PBEsol against r²SCAN+rVV10": {"on_each_member's_sign": {"agree": 4, "disagree": 0}, "on_each_pair's_order": {"agree": 6, "disagree": 0}, "mean_difference": 1.1, "mean_absolute_difference_as_percent_of_the_mean_size": 5.7, "mean_absolute_difference_in_changes_between_members_as_percent_of_their_mean_size": 13.4}, "LDA against r²SCAN+rVV10": {"on_each_member's_sign": {"agree": 4, "disagree": 0}, "on_each_pair's_order": {"agree": 5, "disagree": 1}, "mean_difference": 1.25, "mean_absolute_difference_as_percent_of_the_mean_size": 7.0, "mean_absolute_difference_in_changes_between_members_as_percent_of_their_mean_size": 98.5}, "HSE06 against r²SCAN+rVV10": {"on_each_member's_sign": {"agree": 4, "disagree": 0}, "on_each_pair's_order": {"agree": 6, "disagree": 0}, "mean_difference": -0.45, "mean_absolute_difference_as_percent_of_the_mean_size": 2.3, "mean_absolute_difference_in_changes_between_members_as_percent_of_their_mean_size": 7.5}}}]}